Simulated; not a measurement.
{"formula": "Ba3YScS6", "space_group": "R-3c", "property": "Seebeck coefficient against doping and temperature", "of": {"carriers": "electrons"}, "method": {"name": "Boltzmann equation at a constant relaxation time, on r²SCAN's bands with spin–orbit coupling and without rVV10", "program": "The DFT code and BoltzTraP2 26.3.1", "known_error": "In our only tests with gaps over 1 eV in r²SCAN, on three oxides and TiCoSb, whose gaps reach 2.2 eV, it fell short of all 14 measured coefficients, typically by a third. Our checks add no k-points between the lines that a note describes, so a value can occasionally be off by several times what they show, above all where many bands cross near an edge, as in a supercell."}, "notes": ["Each mass is that of one parabolic band with as many electrons and the same conductivity or Seebeck coefficient.", "While one sign of carrier conducts, the coefficient depends on how the relaxation time changes with energy, and not on its length. The second set of values has scattering in proportion to the density of states, which in doped crystals missed measurements by more, nearly always falling short, and sometimes had the wrong sign.", "The highest power factor is sought among the dopings of 10¹⁷ to 10²¹ per cm³ that give the coefficient the carriers' own sign, and leave the Fermi level within 0.5 eV of the gap.", "Doping only moves the Fermi level in the static crystal's bands, which is crude at 10²¹ per cm³. Phonon drag and polarons are left out, and whether the crystal can be so doped or so heated isn't calculated.", "The remaining notes are on the crystal's structure and ground state.", "The gap in r²SCAN+rVV10 is typically 20 to 30% too narrow, by our tests."], "caution": "Some of these results are doubtful; see the notes after them.", "values": {"net_doping_per_cm3": [1e+18, 1e+19, 1e+20, 1e+21], "seebeck_coefficient_microvolt_per_K": {"300 K": [-668, -469, -270, -69], "600 K": [-708, -510, -310, -103], "900 K": [-728, -529, -330, -122]}, "seebeck_coefficient_with_scattering_by_density_of_states_microvolt_per_K": {"300 K": [-684, -485, -289, -99], "600 K": [-736, -537, -338, -128], "900 K": [-748, -550, -350, -136]}, "seebeck_coefficient_by_axis_microvolt_per_K": {"a": {"300 K": [-622, -423, -222, -5], "600 K": [-658, -459, -259, -57], "900 K": [-701, -502, -305, -132]}, "c": {"300 K": [-672, -474, -275, -72], "600 K": [-712, -513, -314, -104], "900 K": [-729, -530, -331, -121]}}, "conductivity_over_relaxation_time_1e18_per_ohm_m_s": {"300 K": [0.025, 0.25, 2.5, 23], "600 K": [0.023, 0.23, 2.3, 21], "900 K": [0.021, 0.21, 2.1, 20]}, "conductivity_over_relaxation_time_by_axis_1e18_per_ohm_m_s": {"a": {"300 K": [0.0036, 0.036, 0.34, 1.6], "600 K": [0.0022, 0.022, 0.21, 1.3], "900 K": [0.0017, 0.017, 0.16, 1.2]}, "c": {"300 K": [0.069, 0.69, 6.8, 65], "600 K": [0.065, 0.65, 6.5, 61], "900 K": [0.061, 0.61, 6.1, 56]}}, "fermi_level_above_the_conduction_band_bottom_eV": {"300 K": [-0.15, -0.09, -0.03, 0.08], "600 K": [-0.33, -0.21, -0.09, 0.07], "900 K": [-0.53, -0.35, -0.17, 0.06]}, "conductivity_mass_in_electron_masses": {"300 K": [1.1, 1.1, 1.1, 1.2], "600 K": [1.2, 1.2, 1.2, 1.3], "900 K": [1.3, 1.3, 1.3, 1.4]}, "seebeck_mass_in_electron_masses": {"300 K": [3.9, 3.8, 3.7, 2.4], "600 K": [2.6, 2.6, 2.6, 1.9], "900 K": [2.0, 2.0, 2.0, 1.5]}, "highest_power_factor_over_relaxation_time_1e10_W_per_m_K2_s": {"300 K": 22, "600 K": 32, "900 K": 36}, "doping_at_that_power_factor_per_cm3": {"300 K": 3e+20, "600 K": 4e+20, "900 K": 5e+20}, "seebeck_coefficient_at_that_power_factor_microvolt_per_K": {"300 K": -180, "600 K": -188, "900 K": -190}, "gap_of_these_bands_eV": 2.37}, "structure": {"cell": {"a": 12.074, "c": 13.773}, "sites": [["Ba", "18e", 0.377, 0, 0.25], ["Y", "6a", 0, 0, 0.25], ["Sc", "6b", 0, 0, 0], ["S", "36f", 0.0244, 0.1798, 0.3847]], "relaxed_in": "r²SCAN+rVV10", "starting_structure": "a guess, made by putting other elements into another crystal's structure, and relaxing or resizing it with learned potentials"}, "ground_state": {"method": "r²SCAN+rVV10", "program": "dft", "energy_above_hull_meV_per_atom": 0, "magnetic_order": "none"}, "notes_on_the_results": {"notes": ["The bands have a gap of 2.37 eV, against a gap of 2.40 eV without spin–orbit coupling.", "Within 0.3 eV of their bottom, the conduction bands have minima at the zone-boundary point k = (0.5, 0.5, 0) (one valley). Here k is in the reciprocal axes of the conventional cell. Valleys with a barrier of under 15 meV between them count as one. Where two bands cross, the interpolation can make the crossing look like a valley.", "The sums count the calculated bands' states within 1.2 eV of the band edges, with BoltzTraP2's limit on the Fermi function's argument (fd._FD_XMAX) set to 60. For the second set, our script finds the mean squared velocity at each energy in bins of 0.005 meV, on up to eight randomly shifted k-meshes.", "BoltzTraP2 interpolated the bands from 1,595 k-points that symmetry leaves distinct, and misses further points near the edges by about 1 meV. The crystal's lattice planes lie up to 8.3 Å apart, so each k-point near a band edge was put on a line of 16 across the zone, at right angles to those planes. As a check, the sums were repeated with lines of half as many, with other random shifts. That changes the given tables of Seebeck coefficients and conductivities by 2% or less, with a coefficient's size taken as at least 86 μV/K and at most 500.", "The values without an axis are for grains of all orientations side by side. It can conduct under 5% as well in the plane of a and b as it does at best, so the coefficient there is of little use."]}, "run_times": {"this_property": ["r²SCAN single point, 2 runs (22 atoms): 11 s (3×3×3 k-mesh) and 18 s (80 k-points) on 4 vCPUs (AMD EPYC).", "r²SCAN single point with band energies, 3 runs (22 atoms, 3×3×3 k-mesh): from 11 s (bands at 19 k-points) to 16 s (bands at 25 k-points) on 16 vCPUs, summing to 39 s.", "r²SCAN+SOC single point with band energies, 3 runs (22 atoms, 3×3×3 k-mesh): from 14 s (bands at 14 k-points) to 4.1 min (bands at 154 k-points) on 16 vCPUs, summing to 5.7 min.", "r²SCAN+SOC single point with band energies, 7 runs (22 atoms, 3×3×3 k-mesh): from 2.2 min (bands at 198 k-points) to 4.4 min (bands at 197 k-points) on 16 vCPUs (Intel Xeon), summing to 24 min.", "BoltzTraP2, band interpolation and Boltzmann transport, 2 runs (22 atoms, 22 bands): 14 s (784 irreducible k-points) and 28 s (1,595 irreducible k-points) on 4 vCPUs (AMD EPYC).", "BoltzTraP2, band interpolation and search for valleys (22 atoms, 22 bands, 218 irreducible k-points): 2 s on 4 vCPUs (Intel Xeon).", "Together these used 8.0 vCPU-hours."]}}